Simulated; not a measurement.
{"formula": "Ag2WO4", "space_group": "Pnnm", "property": "the band gap in LAK, TASK, mTASK or HLE17, semilocal stand-ins for a hybrid", "method": {"name": "a meta-GGA made for gaps, starting from the crystal as relaxed in r²SCAN", "program": "VASP 6.6.1", "settings": {"functional": "HLE17"}, "run_in": "HLE17", "in_general": "Each meta-GGA is self-consistent on the ground state's structure and magnetic order, without spin–orbit coupling. In our tests against measured gaps, mean errors for s–p semiconductors and wide-gap insulators were: TASK +0.1 and −0.5 eV, mTASK +0.4 and +0.5, LAK −0.2 and −2.4, HLE17 −0.3 and −1.7, and r²SCAN −0.6 and −2.5. All were low for oxides with empty d shells, and TASK averaged −0.7 in oxides and fluorides. VASP gives the levels, and our own scripts find the band edges. Any check in GPAW calls Libxc through a wrapper of our own for LAK and HLE17, and makes some of its PAW files afresh.", "caveats": ["HLE17's authors scaled its exchange and correlation empirically, partly to match semiconductors' measured band gaps, and this crystal may have been among those used."]}, "structure": {"cell": {"a": 6.169, "b": 10.136, "c": 12.125}, "sites": [["Ag", "2a", 0, 0, 0], ["Ag", "2c", 0, 0.5, 0], ["Ag", "4e", 0, 0, 0.2818], ["Ag", "8h", 0.0117, 0.2456, 0.1491], ["W", "4f", 0, 0.5, 0.3558], ["W", "4g", 0.4858, 0.7262, 0], ["O", "4g", 0.2961, 0.3896, 0], ["O", "4g", 0.3391, 0.916, 0], ["O", "8h", 0.1655, 0.6535, 0.3896], ["O", "8h", 0.1823, 0.1748, 0.3867], ["O", "8h", 0.1857, 0.4228, 0.2637]], "relaxed_in": "r²SCAN", "starting_structure": "a calculated one from the Materials Project"}, "values": {"band_gap_in_HLE17_in_eV": 2.35, "excess_of_the_least_direct_gap_over_the_band_gap_in_HLE17_in_eV": 0.02}, "notes_on_the_results": {"notes": ["Band gap in HLE17, by VASP, on the structure that r²SCAN gave: 2.35 eV, indirect, from Γ to the zone-boundary point k = (0, 0.5, 0). The least direct gap is 2.37 eV, at a point near k = (0, 0.24, 0). Here k is in the reciprocal axes of the conventional cell.", "Band gap in r²SCAN itself, by our DFT code in the ground state: 1.87 eV, indirect, from a point near k = (0, 0.26, 0) to the zone-boundary point k = (0, 0.5, 0)."]}, "run_times": {"this_calculation": ["VASP, HLE17 ground state and band-edge search (56 atoms, 12 k-points): 84 min on 16 vCPUs (Intel Xeon)."]}}